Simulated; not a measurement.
{"material": "amorphous SiO₂/largely crystalline HfO₂ with an oxide layer of 75% Tl and 25% Lu", "family": "dipole layers between amorphous silica and largely crystalline hafnia", "design": {"dopant": "Tl", "codopant": "Lu", "share": 25}, "added_cations_1e14_per_cm2": {"Lu": 1.81, "Tl": 5.44}, "method": "Learned potentials made this structure. NEP89 quenched the two films, and PET-MAD relaxed them, and then, with every mass set to 25 u, melted the middle of the stack at 5000 K, held it at 3200 K for 4.5 ps, cooled it to 1400 K in 9 ps and then to 100 K, and relaxed it. r²SCAN at 500 eV (PAW, Γ point, dipole correction) then relaxed it for up to 12 steps, towards 0.12 eV/Å. Atoms tagged 0 stayed where the potentials put them, and those tagged 2 moved as one body. The undoped stacks' and crystalline oxides' values were calculated beforehand in the DFT code, with the same PAW files. A threshold shift is the vacuum step of a blank, which is the same stack with a layer of HfO₂, less this stack's.", "check_against_measurements": "This method missed its check: for six elements, differences between mean shifts were 0.32 V off, where 0.25 was allowed and predicting no change gives 0.44. That supports a large change's direction, and not its size. The other quantities are unchecked. No measured shift was compared for Lu. No measured shift was compared for Tl.", "limits": "There is no silicon channel, gate metal or fixed charge, and the layer was put at the interface by hand. The potentials have no explicit long-range electrostatics. PET-MAD's energies favour large dipoles more than r²SCAN's do, so it probably exaggerates differences between layers. The slab's free faces can set its gap. The melt's height is fixed by an assumed volume for each oxide, which the added thickness mostly repeats.", "note": "This is one small glass. Its step scatters from glass to glass by 0.6 to 1.2 V, depending on the layer, so only the mean of many is a prediction. A state's shares are as the DFT code divides it among the atoms, and another division would give other shares.", "zero_of_the_shifts": "The blank only adds HfO₂ to HfO₂, which should shift nothing, yet its vacuum step lies 0.26 ± 0.05 V from that of the stack with no layer, for an unknown cause. So the zero of these shifts is unsure by about that much, and those from the blank were mostly more negative than the measured ones.", "threshold_shift_of_all_cells_V": {"mean": -0.872, "standard_error": 0.071, "cells": 125, "mean_from_the_stack_with_no_layer": -0.607}, "r2SCAN": {"vacuum_step_hafnia_less_silica_eV": -1.557, "slab_gap_eV": 3.287, "highest_filled_state_shares": {"O": 0.72, "Si": 0.02, "Hf": 0.02, "Tl": 0.23, "Lu": 0.02}, "lowest_empty_state_shares": {"O": 0.32, "Si": 0.01, "Hf": 0.04, "Tl": 0.56, "Lu": 0.07}, "threshold_shift_V": 0.55, "largest_force_left_eV_per_angstrom": 0.195, "dopants": {"Lu": {"effective_coordination_number": 4.72, "oxygen_bond_angstrom": 2.161, "share_of_its_oxygens_on_Si": 0.4, "share_of_its_oxygens_on_Hf": 0.6}, "Tl": {"effective_coordination_number": 3.69, "oxygen_bond_angstrom": 2.624, "share_of_its_oxygens_on_Si": 0.61, "share_of_its_oxygens_on_Hf": 0.44}}, "Si_O_Si_bridges": 45, "oxygens_on_one_Si": 7, "O_O_bonds": 0}, "structure_from_the_learned_potentials": {"cell_angstrom": [10.5, 10.5, 29.0], "elements": "O Si O Si O O O O O O Si O Si O O O O Si O Si O O O Si O O Si O O O O Si Si Si O O Si O Si O O O O O O O Si Si Si O Si O Si Si O Si O O O O Si O Si Si O O O O O O Si O O Hf O O Hf Hf Hf Hf O Hf O O Hf O Hf Hf Hf Hf O Hf O O O Hf O O Hf Hf O O O O O O O O O O O Hf Hf O O O O O Hf O Hf Hf O Hf Hf O O O Hf O O O O O O O Hf O O O O O O O O Tl Tl O Lu Tl Tl O O Tl O Lu O Tl", "tags": "01110011101001001010010001100110000011100011000111010000011110111111101121121222211212222111122112211222212212121121222121121112222112111112121111111111111111", "positions_angstrom": [[3.092, 1.121, 7.633], [10.262, 9.013, 11.134], [5.288, 5.648, 9.925], [5.971, 9.462, 10.889], [2.183, 6.984, 5.842], [3.866, 6.94, 7.882], [1.588, 2.454, 9.309], [10.132, 8.347, 9.671], [3.27, 1.612, 11.259], [9.058, 6.115, 8.551], [2.155, 0.386, 11.476], [5.565, 9.463, 7.475], [1.804, 0.98, 8.598], [10.435, 5.922, 10.597], [3.583, 2.873, 5.819], [0.832, 9.074, 6.48], [9.854, 3.176, 10.357], [8.568, 6.41, 7.041], [2.029, 10.45, 9.813], [7.041, 9.083, 8.036], [3.903, 4.361, 8.116], [9.479, 5.42, 13.149], [1.005, 6.893, 8.153], [4.42, 4.039, 6.602], [9.868, 6.897, 6.151], [4.975, 8.479, 11.712], [8.229, 0.676, 11.679], [9.535, 0.22, 5.472], [8.294, 2.97, 8.102], [1.576, 3.969, 11.576], [5.254, 0.304, 10.333], [8.001, 0.454, 6.005], [0.483, 0.132, 6.207], [3.167, 1.306, 6.028], [6.786, 10.088, 5.267], [8.024, 4.979, 6.418], [2.295, 5.396, 11.564], [5.185, 3.057, 10.426], [4.865, 1.647, 11.194], [7.524, 7.674, 7.282], [7.779, 2.079, 5.826], [0.487, 0.898, 7.654], [6.839, 8.837, 9.625], [5.921, 4.682, 12.409], [7.997, 10.326, 7.534], [5.934, 3.531, 6.808], [3.774, 6.914, 6.238], [8.364, 3.002, 9.749], [4.69, 4.871, 13.505], [2.91, 10.324, 12.892], [7.532, 3.424, 6.75], [1.252, 9.265, 11.726], [3.947, 5.738, 8.989], [5.308, 9.598, 5.878], [4.627, 8.132, 5.526], [0.841, 7.464, 6.63], [4.285, 0.281, 5.46], [7.761, 1.656, 10.441], [7.14, 9.957, 11.948], [0.903, 1.476, 11.738], [0.873, 2.753, 10.709], [4.343, 5.45, 5.774], [10.32, 6.801, 9.254], [5.966, 4.421, 10.764], [7.503, 4.271, 10.309], [9.635, 7.896, 12.189], [3.589, 5.597, 12.528], [2.73, 5.871, 10.081], [9.468, 10.364, 11.035], [1.712, 0.873, 5.395], [10.239, 6.37, 12.168], [8.66, 1.426, 13.015], [3.799, 3.202, 21.726], [6.656, 8.279, 17.999], [1.958, 1.776, 16.276], [9.0, 8.448, 23.681], [1.375, 8.499, 18.552], [10.296, 3.197, 23.309], [2.385, 8.449, 22.208], [5.048, 3.197, 23.31], [6.52, 10.197, 21.919], [3.498, 3.088, 16.119], [2.911, 7.081, 17.932], [9.049, 6.696, 21.723], [9.161, 10.203, 19.501], [8.999, 1.45, 23.681], [10.296, 6.696, 23.309], [10.298, 10.196, 23.31], [7.633, 1.447, 22.205], [1.734, 5.04, 18.142], [2.729, 10.177, 18.143], [4.172, 3.144, 19.71], [0.401, 6.566, 18.393], [9.048, 10.196, 21.723], [3.75, 8.45, 23.684], [4.213, 7.018, 16.135], [2.884, 3.146, 18.195], [3.75, 4.954, 23.685], [2.384, 4.95, 22.209], [4.244, 6.611, 19.543], [8.223, 7.098, 17.831], [0.94, 4.948, 23.731], [3.75, 1.45, 23.683], [9.0, 4.949, 23.682], [1.271, 6.699, 21.92], [2.624, 5.122, 19.947], [9.05, 3.198, 21.722], [6.193, 8.446, 23.729], [2.62, 1.426, 20.083], [6.522, 3.197, 21.92], [5.134, 5.915, 14.666], [5.048, 10.196, 23.31], [1.458, 1.402, 18.291], [7.676, 10.111, 17.999], [6.192, 1.447, 23.732], [5.432, 6.524, 17.896], [1.271, 3.198, 21.922], [1.271, 10.199, 21.921], [7.634, 4.947, 22.205], [2.867, 5.006, 16.414], [2.383, 1.449, 22.209], [9.166, 6.843, 19.565], [0.224, 10.109, 17.914], [7.633, 8.448, 22.206], [3.967, 10.197, 19.696], [8.453, 4.979, 19.989], [7.897, 1.429, 20.038], [3.799, 10.199, 21.725], [5.047, 6.697, 23.309], [6.52, 6.697, 21.918], [3.8, 6.7, 21.725], [10.393, 8.548, 19.902], [3.15, 8.017, 14.821], [0.942, 8.448, 23.733], [5.2, 2.556, 16.912], [5.171, 8.588, 19.437], [9.189, 3.103, 19.519], [0.367, 3.597, 18.401], [8.139, 2.982, 17.878], [0.942, 1.447, 23.733], [10.392, 1.383, 19.621], [6.192, 4.946, 23.731], [5.635, 8.47, 16.281], [2.646, 8.478, 20.126], [5.17, 4.802, 19.794], [0.819, 0.057, 14.72], [7.426, 4.963, 16.585], [7.852, 8.42, 20.047], [6.721, 1.524, 18.028], [10.313, 3.314, 13.947], [7.045, 2.69, 14.097], [1.408, 6.528, 12.408], [4.078, 3.559, 14.213], [4.674, 0.34, 14.456], [5.591, 1.619, 12.624], [3.068, 8.206, 12.75], [5.158, 1.365, 19.492], [7.216, 7.614, 13.642]]}, "structure_after_r2SCAN": {"cell_angstrom": [10.5, 10.5, 29.0], "elements": "O Si O Si O O O O O O Si O Si O O O O Si O Si O O O Si O O Si O O O O Si Si Si O O Si O Si O O O O O O O Si Si Si O Si O Si Si O Si O O O O Si O Si Si O O O O O O Si O O Hf O O Hf Hf Hf Hf O Hf O O Hf O Hf Hf Hf Hf O Hf O O O Hf O O Hf Hf O O O O O O O O O O O Hf Hf O O O O O Hf O Hf Hf O Hf Hf O O O Hf O O O O O O O Hf O O O O O O O O Tl Tl O Lu Tl Tl O O Tl O Lu O Tl", "tags": "01110011101001001010010001100110000011100011000111010000011110111111101121121222211212222111122112211222212212121121222121121112222112111112121111111111111111", "positions_angstrom": [[3.092, 1.121, 7.633], [10.283, 9.07, 11.082], [5.311, 5.698, 9.875], [5.999, 9.538, 10.859], [2.183, 6.984, 5.842], [3.866, 6.94, 7.882], [1.576, 2.459, 9.298], [10.129, 8.38, 9.634], [3.293, 1.74, 11.186], [9.058, 6.115, 8.551], [2.221, 0.474, 11.417], [5.565, 9.463, 7.475], [1.804, 0.98, 8.598], [10.432, 5.98, 10.61], [3.583, 2.873, 5.819], [0.832, 9.074, 6.48], [9.883, 3.231, 10.355], [8.568, 6.41, 7.041], [2.088, 10.463, 9.802], [7.041, 9.083, 8.036], [3.903, 4.361, 8.116], [9.544, 5.554, 13.207], [1.005, 6.893, 8.153], [4.42, 4.039, 6.602], [9.868, 6.897, 6.151], [5.034, 8.522, 11.653], [8.267, 0.735, 11.64], [9.535, 0.22, 5.472], [8.294, 2.97, 8.102], [1.589, 4.014, 11.584], [5.291, 0.394, 10.333], [8.001, 0.454, 6.005], [0.483, 0.132, 6.207], [3.167, 1.306, 6.028], [6.786, 10.088, 5.267], [8.024, 4.979, 6.418], [2.324, 5.431, 11.547], [5.27, 3.143, 10.516], [4.896, 1.717, 11.233], [7.524, 7.674, 7.282], [7.779, 2.079, 5.826], [0.487, 0.898, 7.654], [6.867, 8.88, 9.623], [6.13, 4.911, 12.321], [7.997, 10.326, 7.534], [5.934, 3.531, 6.808], [3.774, 6.914, 6.238], [8.402, 3.064, 9.729], [4.905, 5.137, 13.36], [3.005, 10.387, 12.748], [7.532, 3.424, 6.75], [1.255, 9.33, 11.7], [3.947, 5.738, 8.989], [5.308, 9.598, 5.878], [4.627, 8.132, 5.526], [0.841, 7.464, 6.63], [4.285, 0.281, 5.46], [7.782, 1.748, 10.457], [7.176, 10.033, 11.909], [0.939, 1.518, 11.732], [0.896, 2.8, 10.706], [4.343, 5.45, 5.774], [10.312, 6.822, 9.243], [6.06, 4.523, 10.721], [7.572, 4.369, 10.214], [9.67, 7.977, 12.162], [3.66, 5.643, 12.434], [2.72, 5.883, 10.053], [9.502, 10.434, 10.977], [1.712, 0.873, 5.395], [10.282, 6.459, 12.171], [8.697, 1.431, 13.016], [3.966, 3.704, 21.287], [6.796, 8.738, 17.609], [2.01, 2.251, 15.893], [9.166, 8.95, 23.242], [1.502, 8.975, 18.152], [10.463, 3.699, 22.87], [2.552, 8.952, 21.769], [5.215, 3.7, 22.872], [6.687, 10.7, 21.48], [3.526, 3.562, 15.908], [3.046, 7.526, 17.577], [9.216, 7.199, 21.284], [9.304, 10.72, 19.05], [9.166, 1.952, 23.242], [10.463, 7.199, 22.87], [10.464, 10.698, 22.871], [7.8, 1.95, 21.766], [1.798, 5.63, 17.766], [2.901, 10.608, 17.676], [4.279, 3.544, 19.156], [0.497, 7.2, 17.899], [9.215, 10.698, 21.284], [3.917, 8.952, 23.245], [4.345, 7.404, 15.871], [2.673, 3.668, 17.903], [3.917, 5.456, 23.246], [2.551, 5.453, 21.77], [4.38, 7.048, 19.178], [8.324, 7.51, 17.386], [1.107, 5.45, 23.292], [3.917, 1.953, 23.244], [9.167, 5.451, 23.243], [1.438, 7.202, 21.481], [2.679, 5.715, 19.557], [9.217, 3.7, 21.284], [6.36, 8.949, 23.29], [2.775, 1.844, 19.626], [6.688, 3.699, 21.481], [5.246, 6.323, 14.402], [5.214, 10.699, 22.871], [1.619, 1.737, 17.835], [7.813, 10.59, 17.559], [6.359, 1.949, 23.293], [5.597, 6.97, 17.524], [1.438, 3.7, 21.483], [1.438, 10.702, 21.482], [7.801, 5.45, 21.766], [2.942, 5.471, 16.024], [2.55, 1.951, 21.77], [9.297, 7.324, 19.119], [0.337, 10.553, 17.48], [7.8, 8.95, 21.767], [4.132, 10.637, 19.283], [8.435, 5.526, 19.626], [8.039, 1.903, 19.597], [3.966, 10.701, 21.286], [5.214, 7.199, 22.87], [6.687, 7.199, 21.479], [3.966, 7.202, 21.286], [10.523, 9.066, 19.503], [3.169, 8.404, 14.668], [1.109, 8.95, 23.294], [5.062, 3.252, 17.122], [5.327, 9.038, 19.041], [9.248, 3.698, 19.087], [0.174, 4.572, 18.033], [8.141, 3.54, 17.482], [1.109, 1.949, 23.294], [10.494, 1.985, 19.018], [6.359, 5.448, 23.292], [5.738, 8.936, 15.898], [2.784, 8.979, 19.71], [5.201, 5.241, 19.393], [0.425, 0.217, 14.286], [7.73, 5.441, 16.037], [8.006, 8.9, 19.58], [6.83, 2.007, 17.686], [10.215, 3.484, 14.016], [6.938, 2.152, 14.37], [1.455, 6.573, 12.393], [4.462, 3.818, 14.156], [4.2, 0.472, 14.706], [5.547, 1.607, 12.687], [3.102, 8.288, 12.6], [5.33, 1.754, 19.202], [7.292, 8.006, 13.616]]}, "run_times": ["melt and quench of 2 cells with the learned potential PET-MAD, 64 runs (158 atoms): 1,978 to 5,809 s each on 4 vCPUs (AMD EPYC, Intel Xeon).", "r²SCAN relaxation, 126 runs (158 atoms): 113 to 1,008 s each on 16 vCPUs (AMD EPYC, Intel Xeon).", "HSE06 single point, 3 runs (158 atoms): 393 to 486 s each on 16 vCPUs (AMD EPYC)."]}